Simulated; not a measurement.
{"film": "amorphous In–Zn oxide (In:Zn = 2:1)", "defect": "an oxygen vacancy", "method": "Plane-wave PAW DFT in VASP 6.6.1, with the potentials In_d, Ga_d_GW, Zn, O and H, at 450 eV, in a periodic amorphous cell of about 72 metal atoms, made self-consistent at the one k-point (¼, ¼, ¼). Each run begins with a rough one in PBEsol, which in a charged cell gives a BRMIX warning, as it starts from neutral atoms. Every run is a single point at a structure that r²SCAN relaxed in our DFT code, in a cell that a learned potential had quenched. A defect's structure is a minimum from a search about one site. It needn't be the lowest there, nor its charge the stable one. The cell has one defect for about 100 O, and a uniform background cancels any charge. Its O are matched to the perfect film's by the least movement, which also names any vacant site, and a distance from the defect is from the nearest of that site and its H. The O K edge is the absorption of X-rays by one O's 1s electron, in the dipole approximation, as the mean of three polarisations. The cell is made self-consistent, without spin, with a whole 1s electron or half of one taken from that O and from the cell, in the meta-GGA r²SCAN or LAK. With that density held, the empty levels are found at four special k-points. A line's energy is its level, plus the cost in total energy of the whole hole in the same functional, plus one constant for each method, which puts crystalline ZnO's highest peak at 537.6 eV, the median of seven published spectra, which span 1.1 eV. Lines are Gaussians, 1 eV wide at half height, and there are no vibrations or excitations of a second electron. Everything is for 528 to 548 eV. The edge is where the cross-section first reaches 0.25 Mb, the mean energy is weighted by it, and a peak is a maximum that stands out by 3% of the highest. An initial-state shift is the depth of r²SCAN's 1s level with no hole, less the mean in the perfect cell. For that, the levels of the half of the atoms that lie furthest from the defect are aligned with the perfect cell's. The O is the hydroxyl's, or at a vacancy the one within 4 Å whose level the vacancy changes most, up or down. It's compared with the O at the same site of the perfect film. A film's spectrum would be the mean over all its O. In, Ga and Zn count as bonded to O within 2.65, 2.35 and 2.5 Å, and to H within 2.45, 2.2 and 2.25, and H to O within 1.3.", "film's_making": "The film is modelled by 8 cubic, periodic and stoichiometric cells of 168 atoms, with no surface and no hydrogen of their own. A learned potential cooled each from a melt, at 30 K/ps from 1,900 to 700 K, at no pressure. Most compositions were cooled more slowly, but those like this one then tend to crystallise. r²SCAN relaxed the cells to zero pressure, though a cube keeps a shear stress of about 1 GPa, and aged them: it put a vacancy (neutral, and +2) or a proton at each O, or a hydride beside each metal atom, relaxed, undid that and relaxed again, and kept any form that was over 0.04 eV lower with no O–O or metal–metal bond. A wider search can still find lower ones. A sputtered or ALD film isn't made so, and its structure may differ.", "known_errors": "At three sites in r²SCAN with a whole hole, a 3×3×3 mesh in place of the four k-points changed the cross-section by 1% on average, and moved the edge and peaks by at most 0.1 eV, though a faint peak can come or go. No larger cell was tried, and no second code has repeated a spectrum.", "lab_check": "Six measured peaks of crystalline β-Ga₂O₃, In₂O₃ and Mg(OH)₂ were compared with our nearest ones. On the scale that we had fixed beforehand, from the highest peaks of ZnO and MgO, r²SCAN's with a whole hole were 1.0 eV off on average, or 30% of the peaks' spacing, which misses our bar of 15%. That matched different peaks of MgO, so after seeing the spectra we set the scale here on ZnO alone. On it the miss is 0.5 eV (15%) with a whole hole in either functional, which is no fresh test. Half a hole does as well on the oxides, but gives no separate first peak in the hydroxide. The heights weren't checked, and we found no measured spectrum of a film like these or of a defect.", "series": "O K edges: oxygen vacancies in amorphous In–Zn oxide (In:Zn = 2:1)", "cell": {"name": "cell 8, site 97", "atoms_with_no_defect": "In48 Zn24 O96", "side_Å": 13.08, "film's_density_g/cm³": 6.48}, "charge": "0", "metals_about_the_vacant_site_in_the_perfect_film": "In3", "atoms_within_4_Å_of_the_defect_or_described_below,_by_their_numbers_in_this_cell,_xyz_in_Å": "the vacant site: 0.00 0.00 0.00; In 32: 0.85 -0.40 -0.95; In 25: -0.43 1.17 1.09; O 110: -0.64 -0.51 2.62; O 92: 0.30 -2.77 -0.36; O 145: 2.68 -1.08 0.02; O 163: 0.19 -1.25 -2.72; O 159: -2.44 1.67 0.59; O 100: 1.65 1.14 -2.36; O 98: 1.55 1.39 2.34; O 120: 0.29 3.13 0.20; O 102: -2.62 -0.12 -2.01; In 29: -1.23 -2.89 1.20; Zn 49: 1.52 2.80 -1.43; O 164: -2.96 -1.77 0.63; In 36: 3.23 0.49 1.31; O 74: 2.85 2.21 0.13; Zn 65: -3.45 0.08 1.20; Zn 70: -1.29 -0.38 -3.50; Zn 66: -3.01 -2.05 -1.30", "about_this_form": ["This form is a minimum in r²SCAN, but not in HSE06. Relaxing it in HSE06 in our DFT code led to another structure, with a move of 0.6 Å and a formation energy about 0.1 eV lower. All values here, HSE06's included, are at r²SCAN's structure.", "In r²SCAN this form's highest filled level lies over the conduction edge or within 0.3 eV of it, so in a larger cell the band may take its electrons.", "The film doesn't go back once this defect is undone, so its changes include a lasting rearrangement."], "O": "atom 100", "is": "the most changed O within 4 Å", "neighbours_(and_how_many_O_each_metal_has)": "Zn at 1.91 Å (5 O), Zn at 1.92 Å (4 O), In at 2.24 Å (4 O)", "from_the_defect_Å": 3.1, "in_the_perfect_film": "Zn at 1.95 Å (4 O), Zn at 2.02 Å (5 O), In at 2.18 Å (5 O), In at 2.44 Å (6 O)", "moved_from_there_Å": 0.36, "initial-state_shift_in_r²SCAN_eV": -0.61, "of_which_the_change_from_the_perfect_film_eV": -0.73, "absorption_in_the_perfect_film": {"cross-section_in_Mb_at_every_0.5_eV_from_528_eV": {"r²SCAN, whole hole": "0.00 0.00 0.00 0.00 0.01 0.03 0.10 0.24 0.49 0.81 1.05 1.04 0.86 0.80 0.84 0.79 0.62 0.51 0.52 0.52 0.56 0.63 0.65 0.59 0.55 0.52 0.47 0.45 0.44 0.42 0.39 0.37 0.37 0.38 0.40 0.38 0.37 0.35 0.34 0.35 0.34", "r²SCAN, half a hole": "0.00 0.00 0.00 0.01 0.03 0.08 0.16 0.28 0.47 0.74 1.08 1.21 1.03 0.90 0.92 0.86 0.71 0.71 0.69 0.66 0.72 0.77 0.75 0.71 0.66 0.61 0.61 0.60 0.55 0.49 0.47 0.45 0.45 0.47 0.46 0.44 0.41 0.40 0.40 0.37 0.34", "LAK, whole hole": "0.00 0.00 0.00 0.00 0.01 0.04 0.13 0.30 0.58 0.89 1.04 0.96 0.80 0.78 0.82 0.73 0.56 0.48 0.50 0.50 0.54 0.60 0.61 0.56 0.52 0.50 0.46 0.44 0.44 0.41 0.38 0.37 0.38 0.39 0.39 0.37 0.36 0.34 0.33 0.34 0.33"}, "peaks_in_eV_(and_Mb)": {"r²SCAN, whole hole": "533.2 (1.08), 535.1 (0.84), 538.8 (0.65)", "r²SCAN, half a hole": "533.4 (1.21), 538.6 (0.77)", "LAK, whole hole": "533.0 (1.04), 535.0 (0.82), 538.8 (0.62)"}, "edge_eV": {"r²SCAN, whole hole": 531.52, "r²SCAN, half a hole": 531.4, "LAK, whole hole": 531.38}, "mean_energy_eV": {"r²SCAN, whole hole": 538.32, "r²SCAN, half a hole": 538.41, "LAK, whole hole": 538.25}}, "absorption_with_the_defect": {"cross-section_in_Mb_at_every_0.5_eV_from_528_eV": {"r²SCAN, whole hole": "0.00 0.00 0.01 0.03 0.06 0.11 0.21 0.36 0.55 0.71 0.73 0.75 0.87 0.92 0.76 0.60 0.53 0.47 0.50 0.55 0.57 0.57 0.60 0.63 0.62 0.56 0.50 0.50 0.50 0.48 0.45 0.41 0.39 0.36 0.33 0.33 0.32 0.31 0.32 0.32 0.35", "r²SCAN, half a hole": "0.00 0.02 0.06 0.08 0.11 0.18 0.27 0.40 0.61 0.79 0.80 0.82 0.96 0.94 0.80 0.75 0.66 0.62 0.63 0.65 0.65 0.67 0.71 0.75 0.74 0.66 0.62 0.62 0.62 0.59 0.54 0.51 0.46 0.41 0.40 0.38 0.36 0.36 0.35 0.37 0.40", "LAK, whole hole": "0.00 0.00 0.01 0.04 0.08 0.14 0.26 0.43 0.61 0.72 0.69 0.73 0.87 0.87 0.69 0.55 0.49 0.44 0.48 0.53 0.55 0.55 0.58 0.61 0.60 0.56 0.51 0.50 0.49 0.46 0.44 0.41 0.39 0.34 0.32 0.32 0.31 0.30 0.31 0.32 0.35"}, "peaks_in_eV_(and_Mb)": {"r²SCAN, whole hole": "534.3 (0.93), 539.6 (0.63)", "r²SCAN, half a hole": "534.2 (0.98), 539.6 (0.76)", "LAK, whole hole": "532.6 (0.72), 534.2 (0.90), 539.6 (0.61)"}, "edge_eV": {"r²SCAN, whole hole": 531.15, "r²SCAN, half a hole": 530.87, "LAK, whole hole": 530.98}, "mean_energy_eV": {"r²SCAN, whole hole": 538.35, "r²SCAN, half a hole": 538.34, "LAK, whole hole": 538.26}}, "change_from_the_perfect_film_eV": {"edge": {"r²SCAN, whole hole": -0.37, "r²SCAN, half a hole": -0.53, "LAK, whole hole": -0.4}, "mean energy": {"r²SCAN, whole hole": 0.03, "r²SCAN, half a hole": -0.07, "LAK, whole hole": 0.0}}, "run_times": ["r²SCAN ground state, with core levels and field gradients, in VASP, 2 runs (167 to 168 atoms): 753 to 849 s each on 16 vCPUs (AMD EPYC, Intel Xeon).", "r²SCAN single point with a core hole, and its absorption at that density, in VASP, 2 runs (167 to 168 atoms): 1,913 to 2,211 s each on 16 vCPUs (AMD EPYC, Intel Xeon).", "r²SCAN single point with half a core hole, and its absorption at that density, in VASP, 2 runs (167 to 168 atoms): 1,849 to 2,204 s each on 16 vCPUs (AMD EPYC, Intel Xeon).", "LAK single point with a core hole, and its absorption at that density, in VASP, 2 runs (167 to 168 atoms): 2,347 to 2,909 s each on 16 vCPUs (AMD EPYC).", "LAK ground state, with core levels and field gradients, in VASP, 2 runs (167 to 168 atoms): 877 to 896 s each on 16 vCPUs (AMD EPYC)."]}